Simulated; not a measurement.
{"formula": "MgTe0.375Se0.625", "space_group": "P6_3mc", "property": "random alloy", "of": {"alloy": "MgTe1-xSex", "x": 0.625}, "method": {"name": "r²SCAN+rVV10 on a special quasirandom cell of 96 atoms, at 0 K and without the entropy of mixing; the gap is HSE06's without spin–orbit coupling, self-consistent on one k-point, plus what a dense mesh adds in the end members, and with degenerate band edges averaged", "program": "The DFT code, and icet 4.0 for the arrangement", "known_error": "In our tests on 14 alloys of tetrahedral semiconductors, the gap (with spin–orbit coupling, where that was calculated) was on average 0.2 eV narrower than the measured one (mostly at low temperature); and six alloys' interaction parameters lay on average 0.03 eV from those fitted to phase diagrams, usually above."}, "notes": ["The distances are means over each shared site's 4 nearest atoms.", "The formation energy is relative to hcp Mg, trigonal Se and trigonal Te."], "caution": "Some of these results are doubtful; see the notes after them.", "values": {"band_gap_eV": 3.1, "band_gap_with_spin_orbit_eV": 2.95, "gap_type": null, "bowing_at_this_x_eV": null, "end_members_gaps_in_this_structure_eV": {"MgTe": 3.38, "MgSe": 3.68}, "mixing_energy_meV_per_atom": 15.1, "interaction_parameter_eV_per_shared_site": 0.129, "formation_energy_eV_per_atom": -1.28, "density_g_per_cm3": 3.53, "volume_Å3_per_atom": 28.61, "volume_above_vegards_law_percent": -0.2, "mean_nearest_neighbour_distances_Å": {"Mg–Te": 2.76, "Mg–Se": 2.59}}, "structure": {"cell": {"a": 4.337, "c": 7.024}, "sites": [["Mg", "2b", "1/3", "2/3", 0], [{"Te": 0.375, "Se": 0.625}, "2b", "1/3", "2/3", 0.3779]], "relaxed_in": "r²SCAN+rVV10", "starting_structure": "one between the relaxed MgTe and MgSe, both begun in the structure of MgTe, which is a measured one from the Crystallography Open Database"}, "ground_state": {"method": "r²SCAN+rVV10", "program": "dft", "energy_above_hull_meV_per_atom": 27}, "notes_on_the_results": {"notes": ["The valence top has only 45% of its weight at Γ, unlike an end member's, so the gap counts as neither direct nor indirect. It may be narrower in a larger cell.", "The gap with spin–orbit coupling is HSE06's, less the 0.15 eV that the coupling takes from r²SCAN+rVV10's gap in this cell.", "The bowing has no value, since a band edge is unlike the end members'. Taken as they stand, the gaps would give 1.98 eV.", "Among measured and predicted phases the hull is of MgSe (Fm-3m) and MgTe (P6_3mc), and lies 12 meV per atom below the end members in this structure, from which the mixing energy is taken.", "The structure is the supercell's average, in MgTe's symmetry, and the atoms lie up to 0.26 Å from its sites. A learned potential took the relaxation's first steps, and DFT finished it."]}, "run_times": {"this_property": ["r²SCAN+rVV10 single point, 3 runs (4 atoms): from 4 s (75 k-points) to 5 s (320 k-points) on 4 vCPUs (Intel Xeon 6975P-C), summing to 14 s.", "r²SCAN+rVV10 relaxation (4 atoms, 75 k-points, 4 steps): 7 s on 4 vCPUs (AMD EPYC 9R45).", "r²SCAN+rVV10 single point with band energies, 2 runs (4 atoms, 75 k-points): 4 s (bands at 3 k-points) and 14 s (bands at 60 k-points) on 4 vCPUs (Intel Xeon).", "r²SCAN+rVV10+SOC single point with band energies (4 atoms, 75 k-points, bands at 9 k-points): 8 s on 4 vCPUs (Intel Xeon 6975P-C).", "r²SCAN+rVV10+SOC single point with band energies (4 atoms, 75 k-points, with a search for the band edges over many further k-points): 5 s on 16 vCPUs (AMD EPYC).", "The learned potential PET-MAD, first guess at the structure, which DFT may not use (4 atoms): 12 s on 4 vCPUs (Intel Xeon).", "r²SCAN+rVV10 single point, 4 runs (4 atoms): from 5 s (486 k-points) to 7 s (144 k-points, spin-polarised) on 4 vCPUs (AMD EPYC), summing to 23 s.", "r²SCAN+rVV10 relaxation (4 atoms, 144 k-points, 4 steps): 7 s on 4 vCPUs (AMD EPYC).", "r²SCAN+rVV10 relaxation (96 atoms, 2×2×2 k-mesh, 4 steps): 2.4 min on 16 vCPUs (AMD EPYC).", "r²SCAN+rVV10 single point with band energies, 4 runs (4 atoms): from 4 s (24 k-points, bands at 4 k-points) to 7 s (144 k-points, bands at 64 k-points) on 4 vCPUs (AMD EPYC), summing to 20 s.", "r²SCAN+rVV10 single point with band energies (96 atoms, 1 k-point, bands at 1 k-point): 25 s on 16 vCPUs (AMD EPYC).", "The learned potential PET-MAD, relaxations of the shaken end members, with the choice of their supercell (96 atoms): 48 s on 4 vCPUs (Intel Xeon).", "HSE06 single point with band energies (4 atoms, 48 k-points, bands at 4 k-points): 11 s on 16 vCPUs (AMD EPYC).", "HSE06 single point with band energies, 3 runs (4 atoms, bands at 4 k-points): from 12 s (75 k-points) to 17 s (24 k-points) on 16 vCPUs (AMD EPYC), summing to 45 s.", "icet and the learned potential PET-MAD, search for a special quasirandom structure, and its relaxation to start DFT from (96 atoms): 44 s on 4 vCPUs (AMD EPYC).", "r²SCAN+rVV10+SOC single point with band energies, 2 runs (4 atoms, 24 k-points, bands at 4 k-points): 8 to 12 s each on 4 vCPUs (AMD EPYC).", "r²SCAN+rVV10+SOC single point with band energies (96 atoms, 1 k-point, bands at 1 k-point): 2.1 min on 16 vCPUs (AMD EPYC).", "HSE06 single point with unfolded bands (96 atoms, 1 k-point, bands at 1 k-point): 17 min on 32 vCPUs (AMD EPYC).", "Together these used 11 vCPU-hours.", "Of these, the runs added for a random alloy's supercell (methods run: r²SCAN+rVV10, a learned potential, HSE06, r²SCAN+rVV10+SOC) used 11 vCPU-hours.", "A calculation may also rest on runs that weren't added for it.", "Its runs, timed or not, include those on its pure end members."]}}